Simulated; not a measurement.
{"formula": "K2Sc2HfS6", "space_group": "C2/m", "property": "orbital make-up of the electronic states", "method": {"name": "r²SCAN, with Löwdin's projections of the states", "program": "our DFT code", "known_error": "In our tests on 61 crystals, our DFT code and VASP agreed within 0.05 eV on a centre and 1 point on a share nine times in ten, but another choice of orbitals often changes a share by 10 to 60% of itself, and typically moves a centre by 0.1 eV, or by 0.3 for an early metal's d and 0.7 for a metal's p."}, "notes": ["Our DFT code projects the states on free atoms' orbitals, made orthogonal by Löwdin's method, and our own script averages over energy, so counts and shares are approximate.", "A shell's centre is the mean energy of the middle 80% of its filled states, over all its element's atoms, and its marks are the means around their 10% and 90% points. Its count includes its share of the bonds, so a formally empty shell has one too.", "Energies are from the valence-band top, and states are counted down to −17 eV. A shell may have gaps between its marks, so its centre is a mean and needn't be a level. Weight in a distant band can pull a mark far out, and the centre too.", "The shares of the highest filled and the lowest empty state are means over any states that are degenerate with them. Those within 0.3 eV can differ, since a flatter band nearby can outweigh that state.", "The rest of the states lies in shells that aren't named, such as most elements' outer s, or in no orbital, as between the atoms. Most metals' empty p shells aren't projected on, so their neighbours' counts and shares take in part of that weight.", "The d shell of Sc is wide enough to take in part of the neighbours' states, so its weight in the filled states can be too high.", "These states are calculated without spin–orbit coupling, which would split Hf 5d.", "The remaining notes are on the crystal's structure and ground state.", "The gap in r²SCAN is typically 20 to 30% too narrow, by our tests."], "values": {"filled_shells": {"K 3p": {"electrons_per_atom": 6.0, "centre_eV": -13.28, "lower_mark_eV": -13.4, "upper_mark_eV": -12.9}, "Sc 3d": {"electrons_per_atom": 1.6, "centre_eV": null, "lower_mark_eV": null, "upper_mark_eV": -1.2}, "Hf 5d": {"electrons_per_atom": 2.6, "centre_eV": null, "lower_mark_eV": null, "upper_mark_eV": -1.8}, "S 3p": {"electrons_per_atom": 4.9, "centre_eV": -2.01, "lower_mark_eV": -3.4, "upper_mark_eV": -0.7}}, "shares_within_0.3_eV_of_the_valence_band_top_percent": {"S 3p": 95, "Sc 3d": 2, "Hf 5d": 1, "the rest": 2}, "shares_within_0.3_eV_of_the_conduction_band_bottom_percent": {"Sc 3d": 53, "Hf 5d": 25, "S 3p": 11, "the rest": 10}, "shares_of_the_highest_filled_state_percent": {"S 3p": 99, "the rest": 1}, "shares_of_the_lowest_empty_state_percent": {"Sc 3d": 52, "Hf 5d": 26, "S 3p": 11, "the rest": 11}}, "structure": {"cell": {"a": 6.489, "b": 11.217, "c": 7.778, "beta": 106.37}, "sites": [["K", "4g", 0, 0.1681, 0], ["Sc", "4h", 0, 0.3332, 0.5], ["Hf", "2c", 0, 0, 0.5], ["S", "4i", 0.2644, 0, 0.3107], ["S", "8j", 0.2284, 0.1641, 0.6898]], "relaxed_in": "r²SCAN", "starting_structure": "a calculated one from the Alexandria database"}, "ground_state": {"method": "r²SCAN", "program": "our DFT code", "energy_above_hull_meV_per_atom": 0, "magnetic_order": "none"}, "notes_on_the_results": {"notes": ["Part of Sc 3d lies far down, among the s bands, which pull its lower mark down to −8.9 eV, and can pull its centre too, which comes out at −2.54 eV, so neither is given as a value.", "Part of Hf 5d lies far down, among the s bands, which pull its lower mark down to −11.5 eV, and can pull its centre too, which comes out at −3.56 eV, so neither is given as a value.", "The highest energy at which K 3p holds most of the states is −13.12 eV, and the next band begins 0.30 eV above that."]}, "run_times": {"this_property": ["Our DFT code, r²SCAN single point with density of states (11 atoms, 100 k-points, 800-point k-mesh for the density of states): 26 s on 16 vCPUs (AMD EPYC)."]}}